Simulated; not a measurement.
{"formula": "Na3CePa2Te6", "space_group": "C2/m", "property": "relaxed structure and formation energy", "method": {"name": "r²SCAN+rVV10", "program": "dft", "known_error": "On compounds of Pa to Cm in our tests, with or without rVV10, it missed over 50 measured formation enthalpies by 0.07 to 0.08 eV per atom and 147 volumes by 2.2% on average. Its competing phases and elements may have used any of our builds. Put on one zero, their energies agreed within 0.13 meV per atom in nine of ten, but about one magnetic run in fifty ended in another state."}, "notes": ["A learned potential took the relaxation's first steps, and DFT finished it. No distortion of lower symmetry was looked for, except any that an order of spins or orbitals brings, so the crystal may be unstable against one.", "The values with spin–orbit coupling rest on a further run, with no atom moved and the spins started along c. All the others leave it out. With Pa to Cm we haven't tested the coupling's effect on the formation energy against measurement, and it can differ much between functionals and between programs.", "The hull is built from a list of measured and predicted phases of these elements, in the same method. Most of those were relaxed by a learned potential and then loosely by DFT, which in a few left the potential's cell as it was.", "In our tests the cohesive energies of Th to Cm missed by up to 1 eV per atom.", "The states at the Fermi level are averaged over about 0.1 eV.", "A label such as Na1 counts that element's sites, in the structure's order.", "The formation energy is relative to bcc Na, fcc Ce, tetragonal Pa and trigonal Te.", "Our list of phases has no other structure of this formula, so none was compared.", "Few compounds of Pa have been made, so a missing competing phase is likelier than usual.", "r²SCAN leaves the 4f electron of trivalent Ce at the Fermi level, which can make an insulator a metal. A partly filled 4f shell has several states in r²SCAN, and a calculation can end in one that is up to 0.1 eV per atom above the lowest.", "A partly filled 5f shell has several states in r²SCAN, and a calculation can end in one that is up to 0.1 eV per atom above the lowest, with another gap and another ranking of the magnetic orders. In our tests, r²SCAN's volumes for metals with moments on uranium, plutonium or americium ran from 6% too small to 15% too large.", "Protactinium has no stable isotope, so this crystal is radioactive.", "DFT can miss strong correlation in the 5f bands of protactinium, so the real states at the Fermi level may be quite different.", "r²SCAN+rVV10 can give a metal moments that are too large, or that the real one lacks, and can choose the wrong order.", "The moment on Ce is the spin alone, without the orbital moment, which opposes the spin and is usually larger."], "caution": "Some of these results are doubtful; see the notes after them.", "values": {"formation_energy_eV_per_atom": -1.211, "energy_above_hull_meV_per_atom": 32, "cohesive_energy_eV_per_atom": 4.25, "band_gap_eV": 0.0, "states_at_fermi_level_per_eV_per_atom": 0.6, "unenhanced_sommerfeld_coefficient_mJ_per_K2_per_mol_of_atoms": 1.42, "density_g_per_cm3": 6.16, "volume_Å3_per_atom": 32.25, "magnetic_order": "antiferromagnetic", "kind_of_order_is_decided_in_this_method": false, "net_moment_μB_per_formula_unit": 0.0, "formation_energy_with_spin_orbit_eV_per_atom": -1.195, "band_gap_with_spin_orbit_eV": 0.0, "states_at_fermi_level_with_spin_orbit_per_eV_per_atom": 0.83, "dimensions_of_bonding": 3, "is_polar": false, "nearest_neighbours_Å": {"Pa–Te": 3.14, "Na–Te": 3.17, "Ce–Te": 3.2}, "neighbours": {"Na1": "6 Te (2 at 3.17 and 4 at 3.23 Å) [NaTe₆ octahedron]", "Na2": "6 Te (2 at 3.18, 2 at 3.20 and 2 at 3.24 Å) [NaTe₆ octahedron, angles 86 to 94°]", "Ce": "6 Te at 3.20 Å [CeTe₆ octahedron]", "Pa": "6 Te (4 at 3.14 and 2 at 3.15 Å) [PaTe₆ octahedron]", "Te1": "2 Pa at 3.14 Å, 3 Na (1 at 3.17 and 2 at 3.20 Å) and 1 Ce at 3.20 Å", "Te2": "2 Pa at 3.14 and 3.15 Å, 3 Na (1 at 3.18, 1 at 3.23 and 1 at 3.24 Å) and 1 Ce at 3.20 Å"}, "lowest_mixture_of_other_formulas": [{"formula": "Na2PaTe3", "space_group": "C2/m", "share_of_atoms": 0.5, "formation_energy_eV_per_atom": -1.164, "structure_is_from": "Alexandria"}, {"formula": "NaCeTe2", "space_group": "Fd-3m", "share_of_atoms": 0.333, "formation_energy_eV_per_atom": -1.569, "structure_is_by_analogy": true}, {"formula": "Pa7Te12", "space_group": "P-6", "share_of_atoms": 0.123, "formation_energy_eV_per_atom": -1.039, "structure_is_by_analogy": true}, {"formula": "Pa7Te", "space_group": "Fm-3m", "share_of_atoms": 0.043, "formation_energy_eV_per_atom": -0.245, "structure_is_from": "Alexandria"}], "energy_above_that_mixture_meV_per_atom": 32}, "structure": {"cell": {"a": 7.747, "b": 13.247, "c": 7.952, "beta": 108.49}, "sites": [["Na", "2a", 0, 0, 0], ["Na", "4g", 0, 0.335, 0], ["Ce", "2d", 0, 0.5, 0.5], ["Pa", "4h", 0, 0.1649, 0.5], ["Te", "4i", 0.2444, 0, 0.7468], ["Te", "8j", 0.2483, 0.1702, 0.2562]], "relaxed_in": "r²SCAN+rVV10", "before_relaxation": {"source": "a calculated one from the Alexandria database", "space_group": "C2/m", "cell": {"a": 7.628, "b": 13.213, "c": 8.15, "beta": 108.2}, "sites": [["Na", "2a", 0, 0, 0], ["Na", "4g", 0, 0.3361, 0], ["Ce", "2d", 0, 0.5, 0.5], ["Pa", "4h", 0, 0.1669, 0.5], ["Te", "4i", 0.2397, 0, 0.7402], ["Te", "8j", 0.2495, 0.1702, 0.2596]]}}, "notes_on_the_results": {"notes": ["Through its 6 Te, each Na shares edges with 6 Na, 2 Ce and 4 Pa, and corners with 2 Ce and 4 Pa. Through its 6 Te, Ce shares edges with 6 Na and 6 Pa, and corners with 6 Na. Through its 6 Te, Pa shares edges with 6 Na, 3 Ce and 3 Pa, and corners with 6 Na.", "The moments on protactinium are the spins alone, without the orbital moment, which opposes the spin and is usually as large or larger. The real moments on protactinium, and their order, may be quite different, and in many such metals they vanish.", "The magnetic order is undecided, since the lowest states are too close to rank with confidence.", "Spin–orbit coupling's change in the states at the Fermi level is so large that it may come from a sharp peak in the density of states, and is then unreliable."]}, "run_times": {"relaxation_and_ground_state": ["The learned potential PET-MAD, first guess at the structure, which DFT may not use (12 atoms): 23 s on 4 vCPUs (Intel Xeon).", "r²SCAN+rVV10 single point (12 atoms, 3×3×3 k-mesh, spin-polarised): 6.5 min on 4 vCPUs (Intel Xeon).", "r²SCAN+rVV10 single point, 18 runs (spin-polarised): from 2.1 min (12 atoms, 96 k-points, light settings) to 13 min (24 atoms, 50 k-points, light settings) on 16 vCPUs (Intel Xeon), summing to 1.9 h.", "r²SCAN+rVV10 single point, 2 runs (24 atoms, spin-polarised): 25 min (147 k-points) and 67 min (144 k-points) on 32 vCPUs (Intel Xeon).", "r²SCAN+rVV10 relaxation, 4 runs (spin-polarised): from 11 min (12 atoms, 252 k-points, 5 steps) to 75 min (24 atoms, 144 k-points, 5 steps) on 16 vCPUs (Intel Xeon), summing to 2.1 h.", "r²SCAN+rVV10 relaxation, 3 runs (spin-polarised): from 30 min (12 atoms, 288 k-points, 5 steps) to 65 min (24 atoms, 147 k-points, 4 steps) on 32 vCPUs (Intel Xeon), summing to 2.6 h.", "r²SCAN+rVV10 single point, 6 runs (light settings): from 9 s (12 atoms, 100 k-points) to 5.1 min (48 atoms, 40 k-points, spin-polarised) on 16 vCPUs (Intel Xeon), summing to 13 min.", "r²SCAN+rVV10 relaxation, with its SCF unconverged, 2 runs (spin-polarised): 11 min (12 atoms, 288 k-points) and 18 min (24 atoms, 48 k-points) on 16 vCPUs (Intel Xeon).", "r²SCAN+rVV10 single point, with its SCF unconverged (24 atoms, 144 k-points, spin-polarised): 47 min on 16 vCPUs (Intel Xeon).", "r²SCAN+rVV10 single point with band energies, with its SCF unconverged, 2 runs (24 atoms, 147 k-points, bands at 119 k-points, spin-polarised): 24 to 30 min each on 16 vCPUs (Intel Xeon).", "r²SCAN+rVV10 single point with band energies (24 atoms, 147 k-points, bands at 119 k-points, spin-polarised): 29 min on 16 vCPUs (Intel Xeon).", "r²SCAN+rVV10 single point with band energies, 2 runs (24 atoms, 147 k-points, bands at 119 k-points, spin-polarised): 33 to 65 min each on 32 vCPUs (Intel Xeon).", "r²SCAN+rVV10 single point with density of states (24 atoms, 30 k-points, 240-point k-mesh for the density of states, spin-polarised): 32 min on 16 vCPUs (Intel Xeon).", "r²SCAN+rVV10+SOC single point with density of states (24 atoms, 30 k-points, 240-point k-mesh for the density of states): 76 min on 16 vCPUs (Intel Xeon).", "Together these used 324 vCPU-hours."]}}